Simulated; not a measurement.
{"formula": "SrSnS3", "space_group": "Pnma", "property": "point defect", "of": {"defect": "interstitial Sn"}, "method": {"name": "r²SCAN supercell at one k-point, searched from several starting structures in PBEsol, corrected for its size, and set against HSE06's band edges", "program": "VASP 6.6.1, with our DFT code for the band edges and the permittivity, and pydefect 0.10.1 for the correction"}, "notes": ["Charges from +4 to 0 were calculated, in a supercell of 80 atoms whose images lie 11.4 Å apart. There, at one mean-value k-point, away from Γ, VASP relaxed 20 defect structures with PBEsol, and then, with r²SCAN, the best at each charge that the defect held. A relaxation stops, often at its first step in the second functional, once it is predicted to gain under 4 meV more in the first or 8 meV in the second, and that gain is counted. One that runs out of steps may have up to 50 meV left. The size correction (after Kumagai and Oba) uses a static permittivity of 14 to 20 by axis.", "The remaining notes are on the crystal's structure and ground state.", "The gap in r²SCAN is typically 20 to 30% too narrow, by our tests."], "caution": "Some of these results are doubtful; see the notes after them.", "structure": {"cell": {"a": 8.336, "b": 3.888, "c": 14.179}, "sites": [["Sr", "4c", 0.0754, 0.25, 0.1769], ["Sn", "4c", 0.3278, 0.25, 0.9422], ["S", "4c", 0.2039, 0.25, 0.785], ["S", "4c", 0.3472, 0.25, 0.5047], ["S", "4c", 0.4737, 0.25, 0.1043]], "relaxed_in": "r²SCAN", "starting_structure": "a calculated one from the Materials Project"}, "values": {"host_band_gap_eV": 1.61, "stable_charges": [4, 3, 2, 1, 0], "further_charges_may_be_stable": true, "transition_levels": [{"charges": "+4/+3", "above_valence_band_eV": 0.35, "below_conduction_band_eV": 1.25}, {"charges": "+3/+2", "above_valence_band_eV": 0.41, "below_conduction_band_eV": 1.2}, {"charges": "+2/+1", "above_valence_band_eV": 1.24, "below_conduction_band_eV": 0.37}, {"charges": "+1/0", "above_valence_band_eV": 1.4, "below_conduction_band_eV": 0.21, "kind": "probably a shallow donor"}], "formation_energy_with_fermi_level_at_valence_band_top_eV": {"+4": 0.06, "+3": 0.41, "+2": 0.82, "+1": 2.05, "0": 3.46}, "formation_energy_with_fermi_level_in_mid_gap_eV": 2.42, "growth_for_these_energies": {"favours_the_defect": "most", "chemical_potentials_from_elements_at_0_K_eV": {"Sn": -0.48}, "in_equilibrium_with": ["solid SnS₂ from the Materials Project", "solid Sn₂S₃ from the Materials Project"]}, "opposite_growth": {"chemical_potentials_from_elements_at_0_K_eV": {"Sn": -1.16}, "in_equilibrium_with": ["solid SnS₂ from the Materials Project", "solid Sr₂SnS₄ (structure by analogy)", "solid Sr₂SnS₅ (structure by analogy)"], "adds_to_formation_energy_eV": 0.67}, "unpaired_electrons": {"+4": 0, "+3": 1, "+2": 0, "+1": 1, "0": 0}, "capture_of_a_carrier": {"charge_before": 3, "captures": "electron", "zero_phonon_line_eV": 1.2, "relaxation_energy_eV": 0.42, "mean_phonon_energy_meV": null, "huang_rhys_factor": null, "classical_barrier_to_nonradiative_capture_eV": null, "emission_peak_if_radiative_eV": 0.79, "emission_width_at_300_K_eV": 0.37}}, "ground_state": {"method": "r²SCAN", "program": "our DFT code", "energy_above_hull_meV_per_atom": 4, "magnetic_order": "none"}, "notes_on_the_results": {"notes": ["Aligned by the mean electrostatic potential, HSE06's valence-band top lies 0.36 eV below r²SCAN's, and its conduction-band bottom 0.12 eV above r²SCAN's, whose gap is 1.12 eV with the supercell's settings. These values leave out spin–orbit coupling, which hardly changes the ground state's gap. Unless it is said below, a deep level stays put while those edges move, so its depth changes by that edge's shift.", "At a charge of +1 and 0 the electron has a wide orbital made of the band's own states, so that electron's energy is counted from the conduction-band bottom, and moves with it from r²SCAN to HSE06.", "At a charge of +2, it has 3 S at 2.45 to 2.52 Å and 1 Sr at 2.97 Å, and one Sr atom has moved 1.4 Å away from it. At a charge of +1, with one unpaired electron, it has 4 S at 2.46 to 2.54 Å and 1 Sn at 2.71 Å. At a charge of +3, with one unpaired electron and 84% of the atoms' spin on four S and two Sn, it has 4 S at 2.40 to 2.48 Å and 1 Sn at 2.85 Å. At a charge of +4, it has 5 S at 2.37 to 2.75 Å, and one Sn atom has moved 0.8 Å away from it. At a charge of 0, it has 4 S at 2.49 to 2.54 Å and 1 Sn at 2.72 Å.", "These energies put the crystal 4 meV per atom above its competing phases of other formulas, which is within the functional's error, so it is taken as level with them, which narrows the chemical potentials' range or fixes them. From its element at 0 K, whatever else that would form, it costs 0.49 eV less.", "At a charge of +3 the defect can capture an electron from the conduction-band bottom, which frees 1.20 eV. The atoms then rearrange, by 35.0 amu^½ Å in mass-weighted distance, and give 0.42 eV to phonons, so the emission peaks at 0.79 eV. Of that relaxation, 0.17 eV is the correction for the cell's size, mostly for the ions' polarisation beyond it. The motion and its forces are only those within the cell. An atom moves by 1.5 Å or more, so that distance is too long if a like site lies nearer. By the forces that set off that motion, the phonons' mean energy is 34 meV, and so the Huang–Rhys factor is 12. That makes the band 0.28 eV wide at half its height in the cold, and 0.37 eV at 300 K. The two states' parabolas cross 0.37 eV up, which is the classical barrier to capture without light. Any error in HSE06's gap passes into these energies. One pair of parabolas doesn't describe so long a move, so the phonons' energy, the Huang–Rhys factor and the barrier can't be trusted. In our tests in GaN, this method's emission peaks were 0.15 to 0.9 eV too low.", "No run was made at a negative charge, since the search stops where PBEsol shows no level of the defect's own for more electrons, so such a state isn't ruled out.", "The level (+1/0) is probably shallow, since nearly all of its depth is the correction for the cell's size. The size correction reaches 2.1 eV, so the energy at a charge of +4 is less sure. The level (+4/+3) lies inside r²SCAN's own valence band, and would leave the gap if it moved with that edge to HSE06's. The charges +3 and +1 are stable by 0.08 eV at most, which is within this method's error, so they may not all be stable. Each charge's spin was chosen at a k-point that splits degenerate levels, and in PBEsol unless another came close there, so a higher one may be the true one. Only its likeliest places were calculated, so a lower one may have been missed. Only the nearest neighbours are listed, so longer bonds may be left out."], "on_the_method": {"known_error": "This sort of defect wasn't checked systematically, but donors' levels deeper than 0.1 eV were 0.4 eV from measured ones on average, and anion vacancies' 0.6 eV; formation energies were 0.5 eV off for Schottky and Frenkel pairs, nearly all in halides, and a like calculation of neutral oxygen vacancies was 0.8 eV off."}}, "run_times": {"this_property": ["Our DFT code, r²SCAN single point (20 atoms, 24 k-points): 17 s on 4 vCPUs (AMD EPYC).", "Our DFT code, HSE06 single point with band energies (20 atoms, 32 k-points, bands at 4 k-points): 2.6 min on 32 vCPUs (AMD EPYC).", "Our DFT code, r²SCAN single point with band energies (20 atoms, 42 k-points, bands at 4 k-points): 23 s on 4 vCPUs (AMD EPYC).", "Our DFT code, r²SCAN DFPT Γ-point phonons, permittivity and Born charges with their ground state (20 atoms, 60 k-points, further k-points of its own for the field's response): 1.7 min on 16 vCPUs (AMD EPYC).", "pydefect, finite-size charge corrections, 20 runs: 2 to 3 s each on 4 vCPUs, summing to 42 s.", "Its runs, timed or not, include those on the perfect crystal, and any on an element, but not those behind its hull of competing phases."]}}